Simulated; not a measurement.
{"formula": "Fe4Al13", "space_group": "C2/m", "property": "cell", "units": {"volume": "Å³ per atom", "a": "Å", "b": "Å", "c": "Å", "β": "degrees"}, "notes": ["A calculated cell leaves out zero-point and thermal expansion, unless its method names them.", "The starting structure is a calculated one from the Materials Project, with 51 atoms in the primitive cell.", "Each ground state has the lowest of a few collinear magnetic orders, which needn't be the real crystal's.", "A method without structure_from relaxed the crystal itself. Its time sums all of its runs on this crystal, with any search of magnetic orders. A method with structure_from starts from that ground state, whose runs its time leaves out, and so does one with relaxed_again_from, which then relaxes the crystal by its own method. Runs on elements and free atoms, which many crystals share, are mostly left out too. Machines differ, so like runs' times can differ severalfold. K-points are counted before symmetry."], "calculated": {"the local density approximation": [{"method": "LDA", "program": "our DFT code", "values": {"volume": 13.66, "a": 15.17, "b": 7.887, "c": 12.221, "β": 107.67}, "magnetic_order": "none", "vCPU_hours": 6.3, "longest_run": "Our DFT code, LDA single point (51 atoms, 64 k-points, spin-polarised, light settings): 1.9 min on 16 vCPUs (Intel Xeon)"}], "GGAs": [{"method": "AM05", "program": "VASP 6.6.1", "values": {"volume": 14.02, "a": 15.319, "b": 7.947, "c": 12.324, "β": 107.67}, "magnetic_order": "none"}, {"method": "BLYP", "program": "our DFT code", "values": {"volume": 14.84, "a": 15.522, "b": 8.141, "c": 12.576, "β": 107.77}, "magnetic_order": "none", "vCPU_hours": 15, "longest_run": "Our DFT code, BLYP single point (51 atoms, 48 k-points, spin-polarised, light settings): 12 min on 16 vCPUs (Intel Xeon)"}, {"method": "PBE", "program": "our DFT code", "values": {"volume": 14.39, "a": 15.431, "b": 8.03, "c": 12.429, "β": 107.69}, "magnetic_order": "none", "vCPU_hours": 10, "longest_run": "Our DFT code, PBE single point (51 atoms, 48 k-points, spin-polarised, light settings): 5.6 min on 16 vCPUs (AMD EPYC)"}, {"method": "PBEsol", "program": "our DFT code", "values": {"volume": 14.04, "a": 15.312, "b": 7.96, "c": 12.33, "β": 107.67}, "magnetic_order": "none", "vCPU_hours": 6.3, "longest_run": "Our DFT code, PBEsol single point (51 atoms, 64 k-points, spin-polarised, light settings): 95 s on 16 vCPUs (AMD EPYC)"}, {"method": "revPBE", "program": "our DFT code", "values": {"volume": 14.61, "a": 15.51, "b": 8.073, "c": 12.493, "β": 107.69}, "magnetic_order": "none", "vCPU_hours": 11, "longest_run": "Our DFT code, revPBE single point (51 atoms, 48 k-points, spin-polarised, light settings): 5.5 min on 16 vCPUs (AMD EPYC)"}, {"method": "RPBE", "program": "our DFT code", "values": {"volume": 14.68, "a": 15.536, "b": 8.087, "c": 12.513, "β": 107.69}, "magnetic_order": "none", "vCPU_hours": 7.5, "longest_run": "Our DFT code, RPBE single point (51 atoms, 48 k-points, spin-polarised, light settings): 3.7 min on 16 vCPUs (AMD EPYC)"}], "GGAs with dispersion forces": [{"method": "BEEF-vdW", "program": "VASP 6.6.1", "values": {"volume": 14.35, "a": 15.437, "b": 8.015, "c": 12.418, "β": 107.7}, "magnetic_order": "none"}, {"method": "optB86b-vdW", "program": "VASP 6.6.1", "values": {"volume": 14.22, "a": 15.366, "b": 7.999, "c": 12.389, "β": 107.69}, "magnetic_order": "none"}, {"method": "optB88-vdW", "program": "VASP 6.6.1", "values": {"volume": 14.35, "a": 15.393, "b": 8.032, "c": 12.431, "β": 107.71}, "magnetic_order": "none"}, {"method": "PBE+D3", "program": "our DFT code", "values": {"volume": 13.9, "a": 15.278, "b": 7.931, "c": 12.285, "β": 107.69}, "magnetic_order": "none", "vCPU_hours": 6.5, "longest_run": "Our DFT code, PBE+D3 single point (102 atoms, 30 k-points, spin-polarised, light settings): 3.5 min on 16 vCPUs (Intel Xeon)"}, {"method": "rev-vdW-DF2", "program": "VASP 6.6.1", "values": {"volume": 14.25, "a": 15.373, "b": 8.005, "c": 12.395, "β": 107.7}, "magnetic_order": "none"}, {"method": "revPBE+D3", "program": "our DFT code", "values": {"volume": 13.69, "a": 15.215, "b": 7.884, "c": 12.218, "β": 107.69}, "magnetic_order": "none", "vCPU_hours": 6.4, "longest_run": "Our DFT code, revPBE+D3 single point (102 atoms, 32 k-points, spin-polarised, light settings): 81 s on 16 vCPUs (AMD EPYC)"}, {"method": "rVV10", "program": "VASP 6.6.1", "values": {"volume": 14.43, "a": 15.463, "b": 8.036, "c": 12.44, "β": 107.72}, "magnetic_order": "none"}, {"method": "vdW-DF-cx", "program": "VASP 6.6.1", "values": {"volume": 14.17, "a": 15.354, "b": 7.986, "c": 12.369, "β": 107.68}, "magnetic_order": "none"}, {"method": "vdW-DF2", "program": "VASP 6.6.1", "values": {"volume": 14.9, "a": 15.582, "b": 8.141, "c": 12.584, "β": 107.78}, "magnetic_order": "none"}, {"method": "vdW-DF3-opt2", "program": "VASP 6.6.1", "values": {"volume": 14.19, "a": 15.35, "b": 7.994, "c": 12.379, "β": 107.7}, "magnetic_order": "none"}], "meta-GGAs": [{"method": "LAK", "program": "VASP 6.6.1", "values": {"volume": 14.61, "a": 15.59, "b": 8.071, "c": 12.442, "β": 107.88}, "magnetic_order": "antiferromagnetic"}, {"method": "MS2", "program": "VASP 6.6.1", "notes": ["In our tests on magnetic metals, MS2's runs in VASP on one structure settled in states up to 0.17 eV per atom apart."], "values": {"volume": 14.08, "a": 15.295, "b": 8.009, "c": 12.318, "β": 107.81}, "magnetic_order": "ferromagnetic, undecided"}, {"method": "revTPSS", "program": "VASP 6.6.1", "values": {"volume": 14.02, "a": 15.317, "b": 7.953, "c": 12.32, "β": 107.67}, "magnetic_order": "none"}, {"method": "r²SCAN", "program": "our DFT code", "values": {"volume": 14.09, "a": 15.337, "b": 7.99, "c": 12.32, "β": 107.78}, "magnetic_order": "antiferromagnetic", "vCPU_hours": 66, "longest_run": "Our DFT code, r²SCAN single point (51 atoms, 64 k-points, spin-polarised, light settings): 40 min on 16 vCPUs (Intel Xeon)"}, {"method": "r²SCAN", "program": "VASP 6.6.1", "values": {"volume": 14.07, "a": 15.308, "b": 7.995, "c": 12.31, "β": 107.77}, "magnetic_order": "ferromagnetic, undecided"}, {"method": "r²SCAN+D3", "program": "our DFT code", "values": {"volume": 13.95, "a": 15.264, "b": 7.967, "c": 12.286, "β": 107.74}, "magnetic_order": "antiferromagnetic", "vCPU_hours": 200, "longest_run": "Our DFT code, r²SCAN+D3 relaxation (51 atoms, 64 k-points, spin-polarised, 8 steps): 83 min on 32 vCPUs (Intel Xeon)"}, {"method": "r²SCAN+D4", "program": "our DFT code", "values": {"volume": 14.04, "a": 15.29, "b": 7.987, "c": 12.311, "β": 107.75}, "magnetic_order": "antiferromagnetic", "vCPU_hours": 208, "longest_run": "Our DFT code, r²SCAN+D4 relaxation (51 atoms, 64 k-points, spin-polarised, 11 steps): 2.2 h on 32 vCPUs (Intel Xeon)"}, {"method": "r²SCAN+rVV10", "program": "our DFT code", "values": {"volume": 14.03, "a": 15.317, "b": 7.976, "c": 12.301, "β": 107.77}, "magnetic_order": "antiferromagnetic", "vCPU_hours": 185, "longest_run": "Our DFT code, r²SCAN+rVV10 single point (51 atoms, 64 k-points, spin-polarised, light settings): 33 min on 16 vCPUs (Intel Xeon)"}], "hybrid functionals": [{"method": "B3LYP", "program": "our DFT code", "values": {"volume": 14.65, "a": 15.405, "b": 8.168, "c": 12.495, "β": 108.08}, "magnetic_order": "ferrimagnetic, undecided", "vCPU_hours": 177, "longest_run": "Our DFT code, B3LYP relaxation (51 atoms, 9 k-points, spin-polarised, 8 steps): 2.4 h on 16 vCPUs (AMD EPYC)"}, {"method": "HSE06", "program": "our DFT code", "values": {"volume": 14.83, "a": 15.559, "b": 8.131, "c": 12.531, "β": 107.44}, "magnetic_order": "ferrimagnetic, undecided", "vCPU_hours": 132, "longest_run": "Our DFT code, HSE06 relaxation (51 atoms, 9 k-points, spin-polarised, 6 steps): 70 min on 16 vCPUs (AMD EPYC)"}, {"method": "HSEsol", "program": "our DFT code", "values": {"volume": 14.32, "a": 15.408, "b": 8.055, "c": 12.35, "β": 107.65}, "magnetic_order": "ferrimagnetic, undecided", "vCPU_hours": 178, "longest_run": "Our DFT code, HSEsol relaxation (51 atoms, 9 k-points, spin-polarised, 6 steps): 4.6 h on 16 vCPUs (Intel Xeon)"}, {"method": "r²SCAN0", "program": "our DFT code", "values": {"volume": 14.88, "a": 15.577, "b": 8.146, "c": 12.545, "β": 107.49}, "magnetic_order": "ferrimagnetic, undecided", "vCPU_hours": 180, "longest_run": "Our DFT code, r²SCAN0 relaxation (51 atoms, 9 k-points, spin-polarised, 8 steps): 3.1 h on 16 vCPUs (AMD EPYC)"}, {"method": "r²SCANh", "program": "our DFT code", "values": {"volume": 14.33, "a": 15.347, "b": 8.075, "c": 12.386, "β": 107.8}, "magnetic_order": "ferrimagnetic, undecided", "vCPU_hours": 105, "longest_run": "Our DFT code, r²SCANh relaxation (51 atoms, 9 k-points, spin-polarised, 5 steps): 2.0 h on 16 vCPUs (Intel Xeon)"}]}, "without_a_value": [{"methods": ["HSE06+D3 in our DFT code", "PBE0 in our DFT code", "OFR2 in VASP"], "why": "It gave no result. The electrons did not reach self-consistency."}, {"methods": ["PBE+U in our DFT code"], "why": "Our set-up doesn't run it: PBE+U's Hubbard U and elements' energies were fitted to oxides, and don't hold in an alloy."}, {"methods": ["SCAN in VASP"], "why": "Our set-up doesn't run it."}]}